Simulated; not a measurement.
{"series": "Fluorite oxides with 4 Ho on cation sites and 2 anion vacancies, in a cell of 32 formula units, stress-free", "what_changes": "the host", "about": "These values are gathered from the members' own records, and the series may have further members that aren't given here. A pair of members is compared in the methods that have both. The methods disagree on it if two put it in opposite orders, each by more than any stated margin, and it's otherwise too close to tell if one is within that margin. Signs are counted likewise. A percentage is null where the mean size is within the margin. Agreement between methods doesn't show that they're right.", "quantities": [{"quantity": "the monoclinic (P2₁/c) phase's energy over the polar phase's, in meV per formula unit", "methods_and_checks": ["DFT, from structures that the learned potential PET-MAD proposed. Each semilocal functional has its own relaxations, and any other method is a single point on those of r²SCAN+rVV10. The nearest checks against measurements follow, for r²SCAN+rVV10. The tetragonal phase's energy over the monoclinic's at 0 K, against the heats of that change in hot HfO2 and ZrO2: 28% too high on 2 values (mark 30%); the change is 98% off. This missed our marks. Whether the dopants with which one lab found a high remanent polarisation (Y, La, Sr, Ba, Nd, Sm and Er) favour polar over monoclinic HfO2, at 6.25%, more than those with a low one (Al, Ga, In, Mg, Co and Ni): 42 of 42 pairs go the right way. This met our marks. The order within either group wasn't tested. Which way HfO2's phases move with more Y, Sr, Ba, Mg or Ce, against experiment: 5 of 6 go the right way. This met our marks. The wrong one is Mg's."], "members": [{"member": "Hf0.5Zr0.5O2", "r²SCAN": -29.4, "PBEsol": -29.2, "LDA": -15.2, "HSE06": -39.4}, {"member": "HfO2", "r²SCAN": -35.2, "PBEsol": -33.7, "LDA": -21.4, "HSE06": -43.1}, {"member": "ZrO2", "note": "Its own record lists a doubt. Of two searches for the stress-free polar phase, before any neutral vacancy was added, the less distorted cell was kept, which lay 14% of the way to another phase or variant. The other, at 28%, was 19 meV per formula unit lower in r²SCAN+rVV10.", "r²SCAN": -42.3, "PBEsol": -42.8, "LDA": -31.5, "HSE06": -53.5}]}, {"quantity": "the tetragonal (P4₂/nmc) phase's energy over the polar phase's, in meV per formula unit", "methods_and_checks": ["DFT, from structures that the learned potential PET-MAD proposed. Each semilocal functional has its own relaxations, and any other method is a single point on those of r²SCAN+rVV10. The nearest checks against measurements follow, for r²SCAN+rVV10. The tetragonal phase's energy over the monoclinic's at 0 K, against the heats of that change in hot HfO2 and ZrO2: 28% too high on 2 values (mark 30%); the change is 98% off. This missed our marks. Whether the dopants with which one lab found a high remanent polarisation (Y, La, Sr, Ba, Nd, Sm and Er) favour polar over monoclinic HfO2, at 6.25%, more than those with a low one (Al, Ga, In, Mg, Co and Ni): 42 of 42 pairs go the right way. This met our marks. The order within either group wasn't tested. Which way HfO2's phases move with more Y, Sr, Ba, Mg or Ce, against experiment: 5 of 6 go the right way. This met our marks. The wrong one is Mg's."], "members": [{"member": "Hf0.5Zr0.5O2", "r²SCAN": -8.4, "PBEsol": -15.0, "LDA": -31.5, "HSE06": -10.7}, {"member": "HfO2", "note": "Its own record lists a doubt. The cell that is listed as tetragonal is so only on average. It has distorted with the cell's own period, and only 67% of the Hf and Zr that could have eight bonds keep them. An undistorted tetragonal phase would lie higher.", "r²SCAN": -2.8, "PBEsol": -8.2, "LDA": -20.1, "HSE06": -7.4}, {"member": "ZrO2", "note": "Its own record lists a doubt. Of two searches for the stress-free polar phase, before any neutral vacancy was added, the less distorted cell was kept, which lay 14% of the way to another phase or variant. The other, at 28%, was 19 meV per formula unit lower in r²SCAN+rVV10.", "r²SCAN": -42.6, "PBEsol": -47.8, "LDA": -71.9, "HSE06": -41.7}]}, {"quantity": "the polar phase's gap, in eV", "methods_and_checks": ["DFT, from structures that the learned potential PET-MAD proposed. Each semilocal functional has its own relaxations, and any other method is a single point on those of r²SCAN+rVV10. The gap counts a defect's level. The nearest checks against measurements follow. The HSE06 gap, against a film of Hf0.5Zr0.5O2: 6% too high on 1 value (mark 10%). This met our marks."], "members": [{"member": "Hf0.5Zr0.5O2", "r²SCAN+rVV10": 4.17, "r²SCAN": 4.21, "PBEsol": 3.74, "LDA": 3.73, "HSE06": 5.31}, {"member": "HfO2", "r²SCAN+rVV10": 4.26, "r²SCAN": 4.32, "PBEsol": 3.82, "LDA": 3.82, "HSE06": 5.41}, {"member": "ZrO2", "note": "Its own record lists a doubt. Of two searches for the stress-free polar phase, before any neutral vacancy was added, the less distorted cell was kept, which lay 14% of the way to another phase or variant. The other, at 28%, was 19 meV per formula unit lower in r²SCAN+rVV10.", "r²SCAN+rVV10": 3.86, "r²SCAN": 3.93, "PBEsol": 3.45, "LDA": 3.42, "HSE06": 4.95}], "agreement": {"margin": 0.03, "all methods": {"on_each_member's_sign": {"agree": 3, "disagree": 0}, "on_each_pair's_order": {"agree": 3, "disagree": 0}}, "r²SCAN against r²SCAN+rVV10": {"on_each_member's_sign": {"agree": 3, "disagree": 0}, "on_each_pair's_order": {"agree": 3, "disagree": 0}, "mean_difference": 0.0567, "mean_absolute_difference_as_percent_of_the_mean_size": 1.4, "mean_absolute_difference_in_changes_between_members_as_percent_of_their_mean_size": 7.5}, "PBEsol against r²SCAN+rVV10": {"on_each_member's_sign": {"agree": 3, "disagree": 0}, "on_each_pair's_order": {"agree": 3, "disagree": 0}, "mean_difference": -0.427, "mean_absolute_difference_as_percent_of_the_mean_size": 10.4, "mean_absolute_difference_in_changes_between_members_as_percent_of_their_mean_size": 7.5}, "LDA against r²SCAN+rVV10": {"on_each_member's_sign": {"agree": 3, "disagree": 0}, "on_each_pair's_order": {"agree": 3, "disagree": 0}, "mean_difference": -0.44, "mean_absolute_difference_as_percent_of_the_mean_size": 10.7, "mean_absolute_difference_in_changes_between_members_as_percent_of_their_mean_size": 0.0}, "HSE06 against r²SCAN+rVV10": {"on_each_member's_sign": {"agree": 3, "disagree": 0}, "on_each_pair's_order": {"agree": 3, "disagree": 0}, "mean_difference": 1.13, "mean_absolute_difference_as_percent_of_the_mean_size": 27.5, "mean_absolute_difference_in_changes_between_members_as_percent_of_their_mean_size": 15.0}}}, {"quantity": "the barrier to uniform reversal across the cation planes, in meV per formula unit", "methods_and_checks": ["DFT, from structures that the learned potential PET-MAD proposed. Each semilocal functional has its own relaxations, and any other method is a single point on those of r²SCAN+rVV10. A barrier is its top over the starting state, so it leaves out the larger climb from any lower structure on the way. Barriers have no measured values. The nearest checks against measurements follow, for r²SCAN+rVV10. The steepest slope of a uniform reversal's energy against its polarisation, on the route where it's least, against the coercive fields along c of (111) HfO2 films with Ce, Y or Zr: 7.7 times as large on 5 values (mark 50%). This missed our marks. Films switch by nuclei and moving walls."], "members": [{"member": "Hf0.5Zr0.5O2", "note": "Its own record lists a doubt. In LDA, the reversed state of the route across the cation planes relaxed to a structure nearer to the cubic phase.", "r²SCAN+rVV10": 167.3, "r²SCAN": 175.2, "PBEsol": 164.0, "HSE06": 191.2}, {"member": "HfO2", "r²SCAN+rVV10": 181.5, "r²SCAN": 190.0, "PBEsol": 176.5, "LDA": 177.0, "HSE06": 203.9}, {"member": "ZrO2", "note": "No value, as the reversed state relaxed to a structure nearer to the tetragonal phase."}], "agreement": {"margin": 2.0, "all methods": {"on_each_member's_sign": {"agree": 2, "disagree": 0}, "on_each_pair's_order": {"agree": 1, "disagree": 0}}, "r²SCAN against r²SCAN+rVV10": {"on_each_member's_sign": {"agree": 2, "disagree": 0}, "on_each_pair's_order": {"agree": 1, "disagree": 0}, "mean_difference": 8.2, "mean_absolute_difference_as_percent_of_the_mean_size": 4.7, "mean_absolute_difference_in_changes_between_members_as_percent_of_their_mean_size": 4.2}, "PBEsol against r²SCAN+rVV10": {"on_each_member's_sign": {"agree": 2, "disagree": 0}, "on_each_pair's_order": {"agree": 1, "disagree": 0}, "mean_difference": -4.15, "mean_absolute_difference_as_percent_of_the_mean_size": 2.4, "mean_absolute_difference_in_changes_between_members_as_percent_of_their_mean_size": 12.0}, "HSE06 against r²SCAN+rVV10": {"on_each_member's_sign": {"agree": 2, "disagree": 0}, "on_each_pair's_order": {"agree": 1, "disagree": 0}, "mean_difference": 23.1, "mean_absolute_difference_as_percent_of_the_mean_size": 13.3, "mean_absolute_difference_in_changes_between_members_as_percent_of_their_mean_size": 10.6}}}, {"quantity": "the barrier on the lowest free path found, in meV per formula unit", "methods_and_checks": ["DFT, from structures that the learned potential PET-MAD proposed. Each semilocal functional has its own relaxations, and any other method is a single point on those of r²SCAN+rVV10. A barrier is its top over the starting state, so it leaves out the larger climb from any lower structure on the way. On a free path the rows of atoms needn't reverse in step, so its barrier depends on the cell's size. The main method is r²SCAN+rVV10. The other methods have only the saddle that is highest in the main one. Barriers have no measured values. The nearest checks against measurements follow, for r²SCAN+rVV10. The steepest slope of a uniform reversal's energy against its polarisation, on the route where it's least, against the coercive fields along c of (111) HfO2 films with Ce, Y or Zr: 7.7 times as large on 5 values (mark 50%). This missed our marks. Films switch by nuclei and moving walls."], "members": [{"member": "Hf0.5Zr0.5O2", "note": "Not every route had a reversed state to search towards. Its own record lists a doubt. In LDA no saddle was found near the free path's top, so it has no value there.", "r²SCAN+rVV10": 66.6, "r²SCAN": 68.5, "PBEsol": 65.1, "HSE06": 73.7}, {"member": "HfO2", "note": "Its rows are in step at its top.", "r²SCAN+rVV10": 36.7, "r²SCAN": 37.0, "PBEsol": 33.9, "LDA": 31.7, "HSE06": 34.1}, {"member": "ZrO2", "note": "No value, for a reason that its own record gives."}], "agreement": {"margin": 2.0, "all methods": {"on_each_member's_sign": {"agree": 2, "disagree": 0}, "on_each_pair's_order": {"agree": 1, "disagree": 0}}, "r²SCAN against r²SCAN+rVV10": {"on_each_member's_sign": {"agree": 2, "disagree": 0}, "on_each_pair's_order": {"agree": 1, "disagree": 0}, "mean_difference": 1.1, "mean_absolute_difference_as_percent_of_the_mean_size": 2.1, "mean_absolute_difference_in_changes_between_members_as_percent_of_their_mean_size": 5.4}, "PBEsol against r²SCAN+rVV10": {"on_each_member's_sign": {"agree": 2, "disagree": 0}, "on_each_pair's_order": {"agree": 1, "disagree": 0}, "mean_difference": -2.15, "mean_absolute_difference_as_percent_of_the_mean_size": 4.2, "mean_absolute_difference_in_changes_between_members_as_percent_of_their_mean_size": 4.3}, "HSE06 against r²SCAN+rVV10": {"on_each_member's_sign": {"agree": 2, "disagree": 0}, "on_each_pair's_order": {"agree": 1, "disagree": 0}, "mean_difference": 2.25, "mean_absolute_difference_as_percent_of_the_mean_size": 9.4, "mean_absolute_difference_in_changes_between_members_as_percent_of_their_mean_size": 32.4}}}, {"quantity": "the polarisation that reverses across the cation planes, in μC/cm²", "methods_and_checks": ["DFT, from structures that the learned potential PET-MAD proposed. Each semilocal functional has its own relaxations, and any other method is a single point on those of r²SCAN+rVV10. The nearest checks against measurements follow, for r²SCAN+rVV10. The polarisation by the tetragonal route, against spontaneous ones inferred from Y-doped HfO2 films: 12% off on 3 values (mark 20%). This met our marks. That polarisation, against √3 times the remanent one of (111) HfO2 films with Ce, Y or Zr: 2.1 times as large on 5 values (mark 20%); the changes are 46% off; 2 of 2 go the right way. This missed our marks. A remanent value counts only the part of a film that is polar and switches."], "members": [{"member": "Hf0.5Zr0.5O2", "note": "Its own record lists a doubt. In LDA, the reversed state of the route across the cation planes relaxed to a structure nearer to the cubic phase.", "r²SCAN+rVV10": 70.4, "r²SCAN": 70.6, "PBEsol": 70.2}, {"member": "HfO2", "r²SCAN+rVV10": 70.0, "r²SCAN": 70.3, "PBEsol": 69.7, "LDA": 70.5}, {"member": "ZrO2", "note": "No value, as the reversed state relaxed to a structure nearer to the tetragonal phase."}], "agreement": {"margin": 0.3, "all methods": {"on_each_member's_sign": {"agree": 2, "disagree": 0}, "on_each_pair's_order": {"agree": 0, "disagree": 0, "too_close_to_tell": 1}}, "r²SCAN against r²SCAN+rVV10": {"on_each_member's_sign": {"agree": 2, "disagree": 0}, "on_each_pair's_order": {"agree": 0, "disagree": 0, "too_close_to_tell": 1}, "mean_difference": 0.25, "mean_absolute_difference_as_percent_of_the_mean_size": 0.4, "mean_absolute_difference_in_changes_between_members_as_percent_of_their_mean_size": 25.0}, "PBEsol against r²SCAN+rVV10": {"on_each_member's_sign": {"agree": 2, "disagree": 0}, "on_each_pair's_order": {"agree": 1, "disagree": 0}, "mean_difference": -0.25, "mean_absolute_difference_as_percent_of_the_mean_size": 0.4, "mean_absolute_difference_in_changes_between_members_as_percent_of_their_mean_size": 25.0}}}]}